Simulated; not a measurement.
{"material": "amorphous Si₅₉C₄₁ at 2.348 g/cm³", "family": "covalent amorphous films", "design": {"base": "C", "second": "Si", "second_percent": 59, "third": null, "third_percent": 0, "fourth": null, "fourth_percent": 0, "packing": 93}, "nominal_atomic_percent": {"C": 41.0, "Si": 59.0}, "method": "One cell of this glass, which learned potentials quenched from the melt and DFT then relaxed. One cell's values scatter about the glass's. Springs hindered gas molecules from forming while it was hot, and where there is Si they also hinder any O from bonding to C or H. The density is an input. So fast a quench leaves far more dangling bonds than a real film has, and the composition may really crystallise or unmix. VASP then calculated the cells in r²SCAN+rVV10 at one k-point, without spin. A cell counts as relaxed if no force is over 0.15 eV/Å. A learned potential proposes how the ions follow a strain or a field, and directions in which it slides are pinned. That can leave one cell's modulus a fifth too high. The moduli are Voigt's averages, an upper bound. Neighbours are counted within 0.4 Å of the sum of their covalent radii but not across four-membered rings, and their means are over the atoms other than hydrogen. The mean bond length averages each kind of bond's median, and leaves out bonds to hydrogen. The formation energy is from the elements' crystals and molecules, whose runs had their own cutoff and k-meshes, with no correction. The electrons' responses are plain r²SCAN's. The spectrum is of independent electrons on a finer mesh, with the empty bands raised by HSE06's shift. The index is at 633 nm, from ε∞ in a finite field, with that spectrum's dispersion. A defect's absorption can pull a cell's index below √ε∞.", "check_against_measurements": {"summary": "Against measurements on deposited films, at their measured densities, this method's mean error, and its root-mean-square error in a change, were: Young's modulus 15% high and 31% (9 cases, and 4 with no value); index 31% high and 76% (10 cases, and 7 with no value); dielectric constant κ 4% low and 23% (13 cases, and 1 with no value). Over amorphous materials of all sorts, they were 1% high and 2% for 50 bond lengths, and 1% high and 13% for 53 coordination numbers. The index did no better than predicting no change. No formation energy or thermal conductivity was compared.", "properties": {"Young's modulus": {"bar": "missed, with an error in a change of 31%, against a bar of 22% and 143% for predicting no change", "least_change_taken_as_resolved": "37%"}, "dielectric constant κ": {"bar": "missed, with an error in a change of 23%, against a bar of 15% and 40% for predicting no change", "least_change_taken_as_resolved": "27%"}, "mean bond length": {"bar": "missed, with an error in a change of 2.7% among films, against a bar of 2% and 22% for predicting no change", "least_change_taken_as_resolved": "4%"}, "mean coordination number": {"bar": "missed, with an error in a change of 13% (15% among films), against a bar of 10% and 69% for predicting no change", "least_change_taken_as_resolved": "17%"}}, "failed": {"refractive index": "an error in a change of 76%, against a bar of 3.5% and 18% for predicting no change"}}, "atoms_in_the_cell": {"C": 41, "Si": 59}, "density_g_per_cm3": 2.348, "youngs_modulus_gpa": 147.45, "mean_coordination": 3.84, "mean_bond_length_angstrom": 2.003, "formation_energy_ev_per_atom": 0.294, "pressure_gpa": -4.445, "bulk_modulus_gpa": 72.27, "shear_modulus_gpa": 63.558, "hse06_gap_between_levels_at_gamma_ev": 0.679, "failures": ["It gave no response to a field. Its ε∞ was very uneven or far too large, as a level in the gap can make it, and is left out."], "structure_from_the_learned_potential": {"cubic_cell_side_angstrom": 11.498, "positions_angstrom": {"C": [[6.005, 2.323, 5.485], [9.412, 8.412, 8.483], [10.138, 2.815, 8.166], [2.915, 6.173, 3.187], [7.347, 1.565, 8.05], [4.82, 0.29, 3.22], [7.284, 4.226, 9.364], [2.827, 10.682, 0.165], [1.615, 3.612, 7.475], [4.614, 4.828, 1.077], [3.287, 1.68, 5.857], [0.291, 1.259, 5.781], [10.863, 7.054, 10.895], [6.379, 3.363, 10.422], [11.433, 4.118, 10.335], [3.738, 1.619, 0.809], [4.581, 9.069, 9.65], [7.267, 10.356, 9.419], [2.055, 6.256, 0.386], [4.901, 5.938, 9.549], [1.529, 6.321, 5.926], [4.067, 4.688, 5.787], [2.999, 9.843, 6.903], [4.704, 3.114, 8.202], [5.196, 11.244, 7.214], [10.918, 5.912, 7.863], [5.246, 0.545, 10.01], [0.005, 10.482, 9.805], [7.321, 7.423, 10.51], [1.545, 0.891, 3.023], [1.961, 7.261, 8.947], [2.547, 1.052, 9.017], [1.667, 3.794, 1.53], [9.63, 11.173, 7.457], [7.27, 11.055, 5.252], [4.537, 8.118, 1.26], [1.407, 3.768, 4.443], [0.259, 8.883, 6.888], [5.785, 10.524, 0.793], [2.971, 4.15, 10.116], [4.259, 3.28, 3.237]], "Si": [[8.628, 10.303, 6.066], [1.429, 5.676, 2.049], [8.329, 8.961, 9.872], [8.282, 3.184, 7.954], [5.72, 5.581, 6.18], [3.522, 0.681, 10.66], [8.969, 1.016, 11.119], [10.722, 9.73, 8.112], [4.772, 4.539, 10.786], [10.035, 6.837, 9.173], [8.168, 5.735, 10.054], [10.68, 2.38, 10.007], [4.536, 2.98, 6.42], [1.558, 9.466, 5.728], [5.842, 10.387, 4.112], [5.854, 4.095, 2.34], [9.777, 5.799, 6.341], [8.633, 8.02, 6.754], [10.214, 5.286, 11.187], [3.389, 0.262, 7.218], [2.876, 2.923, 8.75], [5.871, 2.035, 9.164], [11.291, 6.932, 2.999], [1.865, 7.386, 4.349], [4.826, 9.682, 6.197], [10.814, 1.165, 7.295], [5.985, 9.039, 1.971], [6.205, 7.78, 6.998], [5.729, 7.572, 9.429], [0.968, 0.123, 4.599], [1.582, 9.756, 10.563], [11.475, 4.182, 8.327], [6.565, 0.821, 6.452], [10.079, 10.272, 11.089], [10.164, 8.113, 0.849], [7.206, 3.79, 5.791], [0.766, 7.197, 7.4], [4.565, 1.77, 4.296], [7.774, 7.908, 0.784], [5.504, 10.56, 8.904], [2.852, 0.303, 1.827], [4.316, 9.471, 0.067], [5.389, 0.767, 1.506], [2.637, 5.148, 6.858], [2.87, 8.983, 8.741], [3.715, 6.512, 1.443], [7.032, 2.485, 0.578], [1.587, 4.454, 11.259], [1.578, 2.552, 5.895], [1.222, 7.453, 10.753], [5.739, 4.752, 8.347], [8.384, 0.222, 8.785], [3.271, 4.603, 4.123], [1.283, 2.69, 2.938], [3.537, 3.313, 1.536], [6.709, 11.321, 10.947], [0.257, 5.362, 4.871], [0.649, 0.694, 9.201], [3.134, 5.795, 9.003]]}}, "structure_relaxed_by_dft": {"cubic_cell_side_angstrom": 11.498, "positions_angstrom": {"C": [[6.062, 2.367, 5.515], [9.38, 8.407, 8.463], [10.157, 2.815, 8.175], [2.916, 6.175, 3.177], [7.355, 1.54, 8.089], [4.946, 0.316, 3.299], [7.292, 4.209, 9.397], [2.761, 10.691, 0.128], [1.611, 3.619, 7.469], [4.619, 4.8, 1.08], [3.31, 1.697, 5.846], [0.264, 1.273, 5.757], [10.871, 7.083, 10.87], [6.393, 3.311, 10.419], [11.475, 4.146, 10.333], [3.711, 1.614, 0.804], [4.562, 9.08, 9.643], [7.267, 10.407, 9.499], [2.063, 6.243, 0.375], [4.918, 5.924, 9.556], [1.512, 6.314, 5.898], [4.059, 4.698, 5.781], [3.002, 9.843, 6.878], [4.706, 3.128, 8.192], [5.21, 11.241, 7.202], [10.901, 5.92, 7.842], [5.19, 0.542, 9.982], [11.491, 10.471, 9.807], [7.319, 7.449, 10.537], [1.508, 0.887, 2.995], [1.957, 7.244, 8.926], [2.561, 1.043, 8.978], [1.658, 3.799, 1.531], [9.635, 11.175, 7.506], [7.307, 11.049, 5.292], [4.51, 8.102, 1.246], [1.405, 3.768, 4.424], [0.234, 8.878, 6.873], [5.72, 10.498, 0.805], [2.992, 4.122, 10.115], [4.287, 3.293, 3.239]], "Si": [[8.655, 10.295, 6.122], [1.439, 5.678, 2.042], [8.331, 8.985, 9.863], [8.288, 3.154, 8.022], [5.704, 5.617, 6.146], [3.495, 0.687, 10.631], [9.127, 1.069, 11.066], [10.731, 9.724, 8.121], [4.787, 4.508, 10.79], [10.026, 6.837, 9.164], [8.167, 5.727, 10.097], [10.788, 2.391, 10.016], [4.551, 3.001, 6.417], [1.533, 9.473, 5.731], [5.89, 10.4, 4.147], [5.854, 4.16, 2.406], [9.739, 5.756, 6.287], [8.631, 8.002, 6.726], [10.243, 5.314, 11.191], [3.398, 0.268, 7.205], [2.876, 2.919, 8.731], [5.846, 2.024, 9.15], [11.276, 6.892, 3.004], [1.868, 7.379, 4.328], [4.827, 9.675, 6.194], [10.838, 1.15, 7.304], [5.914, 9.039, 2.001], [6.218, 7.782, 7.025], [5.714, 7.58, 9.445], [0.933, 0.121, 4.588], [1.566, 9.734, 10.518], [11.471, 4.201, 8.32], [6.59, 0.831, 6.482], [10.097, 10.303, 11.134], [10.175, 8.118, 0.834], [7.238, 3.851, 5.959], [0.751, 7.19, 7.375], [4.61, 1.794, 4.315], [7.745, 7.942, 0.804], [5.505, 10.57, 8.904], [2.689, 0.323, 1.698], [4.285, 9.466, 0.058], [5.304, 0.708, 1.555], [2.623, 5.151, 6.854], [2.865, 8.985, 8.7], [3.716, 6.49, 1.429], [7.133, 2.267, 0.446], [1.617, 4.465, 11.25], [1.567, 2.554, 5.884], [1.238, 7.437, 10.73], [5.752, 4.754, 8.342], [8.415, 0.238, 8.853], [3.255, 4.601, 4.116], [1.245, 2.691, 2.92], [3.529, 3.316, 1.547], [6.612, 11.403, 11.001], [0.246, 5.319, 4.869], [0.676, 0.692, 9.174], [3.141, 5.783, 8.999]]}}, "run_times": ["melt and quenches on learned NEPs in LAMMPS, and an anneal on PET-MAD-S 1.6, 6 runs (100 atoms): 4,327 to 4,579 s each on 4 vCPUs (AMD EPYC).", "r²SCAN+rVV10 relaxation in VASP, 5 runs (100 atoms): 470 to 1,091 s each on 16 vCPUs (AMD EPYC, Intel Xeon).", "r²SCAN response to a field in VASP, 3 runs (100 atoms): 1,605 to 2,665 s each on 16 vCPUs (AMD EPYC, Intel Xeon).", "r²SCAN+rVV10 force constants in VASP, 3 runs (100 atoms): 736 to 941 s each on 16 vCPUs (AMD EPYC).", "r²SCAN+rVV10 elastic constants in VASP, 5 runs (100 atoms): 735 to 1,996 s each on 16 vCPUs (AMD EPYC, Intel Xeon).", "HSE06 levels in VASP, 3 runs (100 atoms): 80 to 137 s each on 16 vCPUs (AMD EPYC, Intel Xeon).", "r²SCAN optical spectrum in VASP, 3 runs (100 atoms): 417 to 439 s each on 16 vCPUs (AMD EPYC)."]}